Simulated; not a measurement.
{"formula": "Cu2ScGaO4", "space_group": "P-3m1", "property": "point defect", "of": {"defect": "Si on Ga's site"}, "method": {"name": "HSE06 supercell at one k-point, with the atoms held where r²SCAN left them after a search in PBEsol, and corrected for its size", "program": "VASP 6.6.1, with our DFT code for the band gap and the permittivities, and pydefect 0.10.1 for the correction"}, "notes": ["Charges from +1 to −1 were calculated, in a supercell of 96 atoms whose images lie 10.7 Å apart. There, at one mean-value k-point, away from Γ, VASP relaxed eleven defect structures with PBEsol, and then, with r²SCAN, the best at each charge that the defect held. A relaxation stops, often at its first step in the second functional, once it is predicted to gain under 4 meV more in the first or 8 meV in the second, and that gain is counted. One that runs out of steps may have up to 50 meV left. The size correction (after Kumagai and Oba) uses a static permittivity of 7.4 to 13.1 by axis.", "Only the nearest neighbours are listed, so longer bonds may be left out.", "The remaining notes are on the crystal's structure and ground state.", "r²SCAN binds monovalent Cu in oxides too weakly against divalent Cu and the metal, by about 0.1 eV for each Cu atom in our test against measurement. So it makes Cu₂O unstable against CuO and Cu, though the real one is stable.", "r²SCAN puts Cu's and Ag's filled d levels too high, so such a compound's gap is typically 0.8 to 1.5 eV too narrow, and can close."], "caution": "Some of these results are doubtful; see the notes after them.", "structure": {"cell": {"a": 3.092, "c": 11.411}, "sites": [["Cu", "2d", "1/3", "2/3", 0.2538], ["Sc", "1a", 0, 0, 0], ["Ga", "1b", 0, 0, 0.5], ["O", "2d", "1/3", "2/3", 0.0937], ["O", "2d", "1/3", "2/3", 0.4154]], "relaxed_in": "r²SCAN", "starting_structure": "a calculated one from the Open Quantum Materials Database"}, "values": {"host_band_gap_eV": 2.52, "stable_charges": [1, 0], "transition_levels": [{"charges": "+1/0", "above_valence_band_eV": 2.46, "below_conduction_band_eV": 0.06, "kind": "shallow donor"}]}, "ground_state": {"method": "r²SCAN", "program": "our DFT code", "energy_above_hull_meV_per_atom": 38, "magnetic_order": "none"}, "notes_on_the_results": {"notes": ["VASP then ran HSE06 on two of the defect's structures and on the perfect cell, with the atoms held. Those are the states that were stable in r²SCAN or might become so, and the hybrid hasn't tested any other charge. The valence-band top is the perfect cell's highest level, moved by r²SCAN's step from its k-point to the true top, and the gap of 2.5 eV is HSE06's by our DFT code.", "As the Fermi level rises through the gap, the defect's charge goes from +1 to 0. (+1/0) is shallow: no deeper state of its electron was found, and a hydrogen-like model with a calculated band mass of 0.5 free-electron masses binds it by roughly 0.058 eV. No negative state was found to be stable in the gap.", "Counting from the valence-band top, the study from r²SCAN's energies, in the same gap, has (+1/0) shallow, about 0.058 eV from the conduction-band bottom by a hydrogen-like model.", "At a charge of +1, it has 6 O at 1.85 Å, where Ga had 6 O at 2.03 Å.", "In HSE06 some of the charge is in a band at a charge of 0, so that state is left out.", "At a charge of −1 the extra electrons spread widely from each of the search's usual starting structures that settled in PBEsol, whose conduction band lies too low. So four distorted starting structures were relaxed again at a k-point where that band lies 0.72 eV higher. The lowest structure that kept those electrons localised was relaxed in r²SCAN at the usual k-point, and kept them there too.", "These further numbers aren't settled. A state at a charge of 0 isn't counted, since some of the charge is in a band. If it is counted, then by HSE06's own states, at +1 and 0, (+1/0) lies 0.07 eV below the conduction-band bottom. The energy of so spread an electron depends on the cell. At its one k-point, the perfect crystal's lowest empty level lies 0.44 eV above the conduction-band bottom, and the electron gains up to 0.12 eV by exchange with itself.", "A shallow level's depth isn't the hybrid's own, since the model takes its mass and permittivity from the study in r²SCAN. HSE06 often makes so wide a gap too narrow, by a few tenths of an eV or, in the widest, by over 2 eV, so levels may lie further from one edge or both than is given, and one just inside the true gap may be missed."], "on_the_method": {"known_error": "Twenty donors' levels were 0.13 eV from measured ones on average, but the eight deeper than 0.1 eV were 0.3 off and the worst 1.2."}}, "run_times": {"this_property": ["Our DFT code, r²SCAN single point (8 atoms, 144 k-points): 5 s on 4 vCPUs (AMD EPYC).", "Our DFT code, HSE06 single point with band energies (8 atoms, 225 k-points, bands at 3 k-points): 69 s on 16 vCPUs (AMD EPYC).", "Our DFT code, r²SCAN single point with band energies (8 atoms, 225 k-points, bands at 4 k-points): 9 s on 4 vCPUs (AMD EPYC).", "Our DFT code, r²SCAN DFPT Γ-point phonons, permittivity and Born charges with their ground state (8 atoms, 225 k-points, further k-points of its own for the field's response): 17 s on 16 vCPUs (AMD EPYC).", "pydefect, finite-size charge corrections, 12 runs: 2 to 3 s each on 4 vCPUs, summing to 26 s.", "Its runs, timed or not, include those on the perfect crystal, and the semilocal search for the defect's structures."]}}